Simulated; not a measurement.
{"formula": "K2UO4", "space_group": "I4/mmm", "property": "point defect", "of": {"defect": "interstitial U"}, "method": {"name": "r²SCAN supercell at one k-point, searched from several starting structures in PBEsol, corrected for its size, and set against HSE06's band edges", "program": "VASP 6.6.1, with our DFT code for the band edges and the permittivity, and pydefect 0.10.1 for the correction"}, "notes": ["Charges from +6 to 0 were calculated, in a supercell of 49 atoms whose images lie 9.5 Å apart. There, at one mean-value k-point, away from Γ, VASP relaxed 31 defect structures with PBEsol, and then, with r²SCAN, the best at each charge that the defect held. A relaxation stops, often at its first step in the second functional, once it is predicted to gain under 4 meV more in the first or 8 meV in the second, and that gain is counted. One that runs out of steps may have up to 50 meV left. The size correction (after Kumagai and Oba) uses a static permittivity of 6.1 to 14.8 by axis.", "The remaining notes are on the crystal's structure and ground state.", "Where empty 5f levels set the gap, that in r²SCAN can be far narrower than a hybrid functional's, and we haven't tested it against measurement.", "With spin–orbit coupling a gap in r²SCAN is usually too narrow, so it needn't be nearer the real one than the gap without."], "caution": "Some of these results are doubtful; see the notes after them.", "values": {"host_band_gap_eV": 3.92, "stable_charges": [6, 5, 4, 3, 2, 0], "further_charges_may_be_stable": true, "transition_levels": [{"charges": "+6/+5", "above_valence_band_eV": 0.1, "below_conduction_band_eV": 3.81}, {"charges": "+5/+4", "above_valence_band_eV": 1.07, "below_conduction_band_eV": 2.85}, {"charges": "+4/+3", "above_valence_band_eV": 1.77, "below_conduction_band_eV": 2.14}, {"charges": "+3/+2", "above_valence_band_eV": 1.81, "below_conduction_band_eV": 2.11}, {"charges": "+2/0", "above_valence_band_eV": 2.43, "below_conduction_band_eV": 1.49}], "formation_energy_with_fermi_level_at_valence_band_top_eV": {"+6": -5.8, "+5": -5.69, "+4": -4.63, "+3": -2.85, "+2": -1.04, "+1": 1.47, "0": 3.82}, "formation_energy_with_fermi_level_in_mid_gap_eV": 2.88, "growth_for_these_energies": {"favours_the_defect": "most", "chemical_potentials_from_elements_at_0_K_eV": {"U": -5.68}, "in_equilibrium_with": ["solid K₄UO₅ from the Materials Project", "solid KUO₃ from the Materials Project"]}, "opposite_growth": {"chemical_potentials_from_elements_at_0_K_eV": {"U": -11.93}, "in_equilibrium_with": ["O₂ gas at 1000 K and 1 bar", "solid K₄UO₅ from the Materials Project"], "adds_to_formation_energy_eV": 6.25}, "unpaired_electrons": {"+6": 0, "+5": 1, "+4": 2, "+3": 3, "+2": 2, "0": 6}, "capture_of_a_carrier": {"charge_before": 3, "captures": "electron", "zero_phonon_line_eV": 2.11, "relaxation_energy_eV": 0.43, "mean_phonon_energy_meV": 62, "huang_rhys_factor": 6.9, "classical_barrier_to_nonradiative_capture_eV": 1.65, "emission_peak_if_radiative_eV": 1.68, "emission_width_at_300_K_eV": 0.42}}, "structure": {"cell": {"a": 4.34, "c": 13.2}, "sites": [["K", "4e", 0, 0, 0.3491], ["U", "2a", 0, 0, 0], ["O", "4c", 0, 0.5, 0], ["O", "4e", 0, 0, 0.146]], "relaxed_in": "r²SCAN", "starting_structure": "a measured one from the Crystallography Open Database"}, "ground_state": {"method": "r²SCAN", "program": "our DFT code", "energy_above_hull_meV_per_atom": 0, "magnetic_order": "none"}, "notes_on_the_results": {"notes": ["Aligned by the mean electrostatic potential, HSE06's valence-band top lies 0.82 eV below r²SCAN's, and its conduction-band bottom 0.86 eV above r²SCAN's, whose gap is 2.24 eV with the supercell's settings. These values leave out spin–orbit coupling, which narrows the ground state's gap by 0.57 eV. Unless it is said below, a deep level stays put while those edges move, so its depth changes by that edge's shift.", "The level (+2/0) takes more than one electron at once, but there the charge +1 lies 0.08 eV higher, so near that a negative U isn't shown.", "At a charge of +4, with two unpaired electrons and 89% of the atoms' spin on one U, it has 5 O at 2.18 to 2.26 Å, and 2 K atoms have moved 0.9 Å away from it. At a charge of +3, with three unpaired electrons and 55% of the atoms' spin on one U, it has 5 O at 2.18 to 2.25 Å, and 2 K atoms have moved 0.9 Å away from it. At a charge of +5, with one unpaired electron and 88% of the atoms' spin on one U, it has 5 O at 2.09 to 2.18 Å, and 2 K atoms have moved 0.9 Å away from it. At a charge of +2, with two unpaired electrons and 90% of the atoms' spin on three U, it has 5 O at 2.15 to 2.25 Å, and 2 K atoms have moved 0.9 Å away from it. At a charge of +6, it has 5 O at 2.00 to 2.09 Å, and 2 K atoms have moved 1.0 to 1.2 Å away from it.", "From its element at 0 K, whatever else that would form, it costs 5.68 eV less.", "At a charge of +3 the defect can capture an electron from the conduction-band bottom, which frees 2.11 eV. The atoms then move, by 0.9 amu^½ Å in mass-weighted distance, and give 0.43 eV to phonons, so the emission peaks at 1.68 eV. Of that relaxation, 0.23 eV is the correction for the cell's size, mostly for the ions' polarisation beyond it. The motion and its forces are only those within the cell. By the forces that set off that motion, the phonons' mean energy is 62 meV, and so the Huang–Rhys factor is 6.9. That makes the band 0.38 eV wide at half its height in the cold, and 0.42 eV at 300 K. The two states' parabolas cross 1.7 eV up, which is the classical barrier to capture without light. Any error in HSE06's gap passes into these energies. Stiff modes rule the phonons' mean energy, so the Huang–Rhys factor is a lower bound. The electron is taken from its band's edge, though by this method it first traps itself in this crystal, by 0.76 eV, which would lower the zero-phonon line by as much. In our tests in GaN, this method's emission peaks were 0.15 to 0.9 eV too low.", "Where U has a partly filled d or f shell, its levels are less sure, since r²SCAN misplaces such a shell. Much of the conduction-band bottom lies on U, whose 5f levels r²SCAN misplaces, so the defect's levels are less sure than usual. No run was made at a negative charge, since the search stops where PBEsol shows no level of the defect's own for more electrons, so such a state isn't ruled out. That near the valence-band top, and at so high a charge, (+6/+5) may not lie in the gap at all, given the error of the correction for the cell's size. At a charge of +6 the correction for the cell's size is 7.4 eV. It takes the charge as a point, and hasn't been tested here at so high a charge, so what rests on that state is less sure than usual.", "O₂ is taken as no richer than at 1000 K and 1 bar, and all else is at 0 K. With the Fermi level less than 1.16 eV above the valence-band top its energy is below zero, so it would form until it had pushed the Fermi level back.", "The size correction reaches 7.4 eV, so the energy at a charge of +6, +5, +4, +3 and +2 is less sure. The level (+6/+5) lies inside r²SCAN's own valence band, and would leave the gap if it moved with that edge to HSE06's. By this method, the last hole at a charge of +6 is bound hardly more deeply, if at all, than one that traps itself in the perfect crystal, which gains 0.36 eV with its self-interaction avoided. So it may belong or pass to the host, and that charge may not be stable. The charge +3 is stable by only 0.02 eV, which is within this method's error, so it may not be stable at all. Its structure at a charge of 0 isn't described here, and may differ by bonds that are broken or made. Each charge's spin was chosen at a k-point that splits degenerate levels, and in PBEsol unless another came close there, so a higher one may be the true one. Only its likeliest places were calculated, so a lower one may have been missed. Only the nearest neighbours are listed, so longer bonds may be left out. HSE06 often makes so wide a gap too narrow, by a few tenths of an eV or, in the widest, by over 2 eV, so levels may lie further from one edge or both than is given, and one just inside the true gap may be missed. The edges' error also passes into the formation energies of charged states, and of those with a shallow or localised carrier."], "on_the_method": {"known_error": "This sort of defect wasn't checked systematically, but donors' levels deeper than 0.1 eV were 0.4 eV from measured ones on average, and anion vacancies' 0.6 eV; formation energies were 0.5 eV off for Schottky and Frenkel pairs, nearly all in halides, and a like calculation of neutral oxygen vacancies was 0.8 eV off."}}, "run_times": {"this_property": ["Our DFT code, r²SCAN single point (7 atoms, 72 k-points): 5 s on 4 vCPUs (AMD EPYC).", "Our DFT code, HSE06 single point (7 atoms, 72 k-points): 16 s on 16 vCPUs (AMD EPYC).", "Our DFT code, r²SCAN single point with band energies (7 atoms, 147 k-points, bands at 4 k-points): 8 s on 4 vCPUs (AMD EPYC).", "Our DFT code, r²SCAN DFPT Γ-point phonons, permittivity and Born charges with their ground state (7 atoms, 147 k-points, 256-point k-mesh for the field's response in a reduced basis, 576-point k-mesh for the sum of the electric susceptibility): 1.9 min on 16 vCPUs (AMD EPYC).", "pydefect, finite-size charge corrections, 34 runs: 2 to 3 s each on 4 vCPUs, summing to 87 s.", "Its runs, timed or not, include those on the perfect crystal, and any on an element, but not those behind its hull of competing phases."]}}